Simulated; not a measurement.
{"formula": "Ba(NH3)2Br2", "space_group": "R-3m", "property": "spin–orbit splittings at the band edges", "method": {"name": "r²SCAN with spin–orbit coupling", "program": "dft", "known_error": "In our tests on 11 semiconductors with no atom heavier than tellurium, r²SCAN's split-off energies were typically 5% under the measured ones (in Carrier and Wei, arXiv:cond-mat/0403409), while its gaps are usually too narrow, and its spin splittings have had only one test against measurement (Sakano et al., arXiv:1205.3005)."}, "notes": ["The bands, and so the gap, were made self-consistent with spin–orbit coupling, with no atom moved.", "The crystal has an inversion, which with time reversal keeps every level twofold, so no band's spins are split.", "The remaining notes are on the crystal's structure and ground state.", "The gap in r²SCAN+rVV10 is typically 20 to 30% too narrow, by our tests."], "caution": "Some of these results are doubtful; see the notes after them.", "values": {"r²SCAN_gap_without_the_coupling_eV": 5.0, "r²SCAN_gap_with_the_coupling_eV": 4.94, "valence_top_at": "Γ", "conduction_bottom_at": "Γ", "valence_spin_splitting_meV": 0, "valence_spin_splitting_coefficient_α_eV_Å": 0, "conduction_spin_splitting_meV": 0, "conduction_spin_splitting_coefficient_α_eV_Å": 0}, "structure": {"cell": {"a": 5.489, "c": 17.933}, "sites": [["Ba", "3a", 0, 0, 0], ["N", "6c", 0, 0, 0.1641], ["H", "18h", 0.0985, 0.9015, 0.1866], ["Br", "6c", 0, 0, 0.3928]], "relaxed_in": "r²SCAN+rVV10", "starting_structure": "a calculated one from the Alexandria database"}, "ground_state": {"method": "r²SCAN+rVV10", "program": "dft", "energy_above_hull_meV_per_atom": 0, "magnetic_order": "none"}, "notes_on_the_results": {"notes": ["Without the coupling, the valence edge at Γ has three levels within 595 meV. With it, the second pair of levels there lies 480 meV lower than the first, and the third 886 meV lower. The closest fit to one threefold level has a split-off energy of 500 meV. That doesn't count as a value, since levels so far apart may be unrelated, and fit by chance.", "Without the coupling, the conduction edge isn't a threefold level that lies clear of the other bands, so it gets no split-off energy."]}, "run_times": {"this_property": ["r²SCAN single point, 2 runs (11 atoms): 5 s (108 k-points) and 5 s (245 k-points) on 4 vCPUs (Intel Xeon).", "r²SCAN single point with band energies, 2 runs (11 atoms, 108 k-points): 4 s (bands at 3 k-points) and 10 s (bands at 60 k-points) on 4 vCPUs (Intel Xeon).", "r²SCAN+SOC single point with band energies (11 atoms, 108 k-points, with a search for the band edges over many further k-points): 6 s on 16 vCPUs (AMD EPYC).", "Together these used 3.2 vCPU-minutes."]}}